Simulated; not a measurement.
{"formula": "FrCuO2", "space_group": "Cmcm", "property": "band gap", "method": {"name": "HSE06, without phonons or spin–orbit coupling, but for the values that name the coupling", "program": "dft", "known_error": "In our one test on a compound with trivalent Cu, Ag or Au, the mixed-valent AgO, HSE06's gap was a few tenths of an eV narrower than the measured one, though it often overstates other metals' gaps between d levels."}, "notes": ["If this gap lies between the filled and the empty d levels of Cu, HSE06 may overstate it, since in pyrite it sets such levels over 1 eV farther apart than GW does (Zhang and Jiang, 2021, Front. Chem. 9, 747972).", "HSE06's band edges were sought on its k-mesh, at points where the ground state's bands lie at or near their edges, and where its own levels pointed to a narrower gap. So a place that symmetry doesn't fix is usually taken from those bands, and is only rough.", "The change that spin–orbit coupling makes to the gap is from HSE06 made self-consistent with it.", "Coordinates of k are in the reciprocal axes of the conventional cell.", "The remaining notes are on the crystal's structure and ground state.", "Nearly all the compounds of Fr from which the hull is built are copies of like elements' compounds, so a missing competing phase is likelier than usual."], "structure": {"cell": {"a": 5.568, "b": 12.168, "c": 5.422}, "sites": [["Fr", "4c", 0, 0.1804, 0.25], ["Cu", "4c", 0, 0.4985, 0.25], ["O", "8f", 0, 0.4003, 0.5028]], "relaxed_in": "r²SCAN", "starting_structure": "a guess, made by putting other elements into another crystal's structure, with its cell estimated from like compounds, by learned potentials and a fit to DFT's volumes"}, "values": {"band_gap_eV": 2.95, "gap_type": "indirect", "valence_top_at": "Γ", "conduction_bottom_at": "zone-boundary point k = (0, 1, 0.5)", "least_direct_gap_eV": 3.22, "least_direct_gap_at": "near k = (0, 0, 0.33)", "band_gap_with_spin_orbit_eV": 2.93, "least_direct_gap_with_spin_orbit_eV": 3.19}, "ground_state": {"method": "r²SCAN", "program": "dft", "energy_above_hull_meV_per_atom": 0, "band_gap_eV": 1.34, "band_gap_with_spin_orbit_eV": 1.33, "magnetic_order": "none"}, "notes_on_the_results": {"notes": ["In hindsight, the test on AgO probably shows no error of HSE06's."]}, "run_times": {"this_property": ["HSE06 single point with band energies, 2 runs (8 atoms): 9 s (3×3×3 k-mesh, bands at 2 k-points) and 24 s (90 k-points, bands at 6 k-points) on 16 vCPUs (Intel Xeon).", "HSE06+SOC single point with band energies (8 atoms, 3×3×3 k-mesh, bands at 2 k-points): 4.8 min on 32 vCPUs (Intel Xeon).", "Together these used 2.7 vCPU-hours."]}}